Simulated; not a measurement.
{"formula": "YPdAl6", "space_group": "P4/mmm", "property": "optical response and colour of a metal", "method": {"name": "r²SCAN", "program": "dft", "known_error": "In our tests on 21 metals, its reflectance near 633 nm missed the measured one by 4 percentage points in the median, but by 19 to 28 in copper, TiN and AuAl₂, and in an earlier test by 38 in VN."}, "notes": ["The spectrum is that of independent particles, without local fields or spin–orbit coupling. The free electrons' damping isn't calculated, but taken as 0.1 eV. The transitions between bands are smeared by 0.1 eV, and their lifetimes, which would smooth peaks and dips, are left out.", "A reflectance is a flat surface's at normal incidence, and the colour is that of its mirror reflection in daylight. They and ε are means over polarisations. The film is free-standing and has that mean ε, and the sunlight is AM1.5G. The sphere is far smaller than the wavelength, and a value for a range is a mean over photon energy. The dip is the lowest clear local minimum from 390 to 750 nm, and its place is only rough.", "The lowest plasmon is taken as the first energy at which ε₁ rises through zero with an ε₂ under 2, or under 5 if that zero is sharp. The strongest peak of energy loss can lie far higher. Over 8 eV ε₁ often grazes zero, so the plasmon can be many eV wide, and another zero could have counted. Its energy hasn't been tested against measurement."], "values": {"unscreened_plasma_energy_of_free_electrons_eV": 4.27, "polarisation_of_plasmon_and_onset": "none, as they are those of the mean ε", "lowest_plasmon_eV": 15.16, "interband_onset_eV": null, "reflectance_percent": {"450 nm": 60, "550 nm": 59, "633 nm": 60, "650 nm": 61}, "permittivity_at_633_nm": {"ε1": -1.6, "ε2": 28}, "dip_in_reflectance": {"wavelength_nm": 490, "reflectance_percent": 58}, "interband_ε2": {"0.5 eV": 42, "0.75 eV": 40, "1 eV": 37, "1.25 eV": 33, "1.5 eV": 32, "2 eV": 27, "3 eV": 21, "5 eV": 5.0}, "plasmonic_quality_−ε1/ε2_at_633_nm": 0.06, "colour_CIELAB": {"L*": 81, "a*": 1, "b*": -1, "C*": 2}, "sunlight_absorbed_by_an_opaque_piece_percent": 39, "daylight_through_a_10_nm_film_percent": 17, "width_of_hyperbolic_range_eV": 0.0, "absorption_of_a_small_sphere_in_water_um2_per_um3": {"400 to 700 nm": 11, "700 to 1350 nm": 4.0}, "mean_interband_ε2_from_800_to_2500_nm": 37}, "structure": {"cell": {"a": 4.18, "c": 8.568}, "sites": [["Y", "1a", 0, 0, 0], ["Pd", "1b", 0, 0, 0.5], ["Al", "2h", 0.5, 0.5, 0.1448], ["Al", "4i", 0, 0.5, 0.3318]], "relaxed_in": "r²SCAN", "starting_structure": "a calculated one from the Alexandria database"}, "ground_state": {"method": "r²SCAN", "program": "dft", "energy_above_hull_meV_per_atom": 50, "magnetic_order": "none"}, "notes_on_the_results": {"notes": ["The free electrons' plasma energy is 4.27 eV (4.3 across c and 4.2 along c). The mean ε₁ first rises through zero at 0.83 eV, but with an ε₂ of 42 that is too damped to count as a plasmon. The lowest zero that is sharp, or has little loss, is the plasmon at 15.16 eV.", "The mean ε₂ of the transitions between bands is already over 1 at 0.3 eV, the lowest energy that is looked at, so no onset is given. A clear window, in which it stays under 1 just above the plasmon, is looked for only where the plasmon lies under 5 eV.", "At 633 nm, depending on the polarisation, it reflects 59% across c and 62% along c, a contrast of 3 points.", "The absorption of a small sphere of it in water has no strong, clear peak between 0.5 and 5 eV, but rises to 89 μm² per μm³ by 5 eV. The sphere's plasmon needs ε₁ near −3.5 and a small ε₂.", "From 0.75 eV to 1.86 eV, ε₁ is negative for one polarisation and positive for another, and that is the widest of several such stretches. But to count as hyperbolic it has to be larger in size than ε₂ in both, and no such range is 0.05 eV wide. Within that stretch it comes nearest at 1.20 eV, where ε is 8.6 + 33i across c and −5.4 + 38i along c."]}, "run_times": {"this_property": ["r²SCAN single point with independent-particle optics (8 atoms, 384 k-points, 192-point k-mesh for the optics, 78 bands, k·p interpolation between the k-points): 52 s on 4 vCPUs (AMD EPYC)."]}}